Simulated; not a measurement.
{"formula": "Hf2CAs", "space_group": "R3m", "property": "plasma frequency and Fermi velocity", "method": {"name": "r²SCAN", "program": "The DFT code and BoltzTraP2 26.3.1", "known_error": "In our tests on 28 metals, its plasma frequencies missed the measured ones by 13% in the median and were mostly too high, most of all in the magnets Fe and FeSn, at 1.7 and 2.6 times the measured."}, "notes": ["BoltzTraP2 interpolated the bands from 396 irreducible k-points. The sums over the Fermi surface are at 300 K, without spin–orbit coupling. The plasma frequency is Drude's, unscreened. All electrons are taken to have one mean free path λ, which isn't calculated. Correlations that make electrons heavier are left out."], "structure": {"cell": {"a": 3.428, "c": 18.698}, "sites": [["Hf", "3a", 0, 0, 0], ["Hf", "3a", 0, 0, 0.2007], ["C", "3a", 0, 0, 0.5963], ["As", "3a", 0, 0, 0.7665]], "relaxed_in": "r²SCAN", "starting_structure": "a calculated one from the Alexandria database"}, "values": {"plasma_frequency_eV": 4.15, "rms_fermi_velocity_1e5_m_per_s": 4.77, "resistivity_times_mean_free_path_1e-16_ohm_m2": 14.0, "lowest_plasma_frequency_eV": 3.11, "highest_plasma_frequency_eV": 4.58, "resistivity_times_mean_free_path_along_best_axis_1e-16_ohm_m2": 11.7, "resistivity_times_mean_free_path_along_worst_axis_1e-16_ohm_m2": 23.4}, "ground_state": {"method": "r²SCAN", "program": "dft", "energy_above_hull_meV_per_atom": 82, "magnetic_order": "none"}, "notes_on_the_results": {"notes": ["The plasma frequency is 4.58 eV in the ab plane and 3.11 along c, with a root mean square of 4.15. On their own k-mesh, these sums have 0.46 states per eV and atom at the Fermi level.", "The resistivity times λ is 11.7 × 10⁻¹⁶ Ω m² in the ab plane and 23.4 along c, with a harmonic mean of 14.0.", "The remaining notes are on the crystal's structure and ground state.", "Another structure of this formula, one from Alexandria in space group P6_3/mmc, lies 62 meV per atom below the crystal."]}, "run_times": {"this_property": ["r²SCAN single point with band energies, 3 runs (4 atoms, 864 k-points): from 21 s (bands at 132 k-points) to 37 s (bands at 320 k-points) on 4 vCPUs (Intel Xeon), summing to 95 s.", "BoltzTraP2, band interpolation and Boltzmann transport, 2 runs (4 atoms, 3 bands): 6 s (132 irreducible k-points) and 6 s (396 irreducible k-points) on 4 vCPUs (AMD EPYC).", "Together these used 7.1 vCPU-minutes."]}}